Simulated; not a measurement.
{"formula": "Li5SbO4", "space_group": "P2_1/m", "property": "Mössbauer parameters", "of": {"nucleus": "121Sb"}, "method": {"name": "r²SCAN", "program": "dft", "known_error": "In our tests its isomer shifts missed 16 measured ones by 0.5 mm/s on average, and its quadrupole couplings missed 83 measured ones of various elements, three of them Sb's, by 10% in the median."}, "notes": ["The parameters are for atoms at rest. Velocities are for the γ ray of 37.13 keV. The coupling is eQVzz, for the ground level's tabulated quadrupole moment Q of −543 mb (Stone, IAEA, INDC(NDS)-0833, 2021).", "The isomer shift is against InSb, from the density at the nucleus by a straight line that is fitted to the measured shifts of 16 sites. In our tests that line put InSb itself at +0.47 mm/s, and not at zero. How well it ranks similar crystals hasn't been tested.", "Spin–orbit coupling is left out, which can move the gradients at and beside Sb. In our tests it moved some heavy elements' by next to nothing, and Bi's in Bi₂Se₃ by over half.", "The remaining notes are on the crystal's structure and ground state.", "The gap in r²SCAN is typically 20 to 30% too narrow, by our tests."], "structure": {"cell": {"a": 5.016, "b": 5.92, "c": 7.692, "beta": 102.85}, "sites": [["Li", "2e", 0.171, 0.25, 0.2158], ["Li", "4f", 0.2601, 0.0118, 0.5347], ["Li", "4f", 0.3287, 0.5183, 0.8909], ["Sb", "2e", 0.8298, 0.25, 0.7837], ["O", "2e", 0.3918, 0.25, 0.0491], ["O", "2e", 0.5398, 0.25, 0.5602], ["O", "4f", 0.0176, 0.5025, 0.6993]], "relaxed_in": "r²SCAN", "starting_structure": "a calculated one from the Alexandria database"}, "values": {"sites": {"Sb": {"isomer_shift_mm_per_s": -1.07, "quadrupole_coupling_mm_per_s": 15.53, "Vzz_1e21_V_per_m2": -35.4, "asymmetry": 0.21, "Vzz_axis": "at 58° to its shortest bond (to O)"}}}, "ground_state": {"method": "r²SCAN", "program": "dft", "energy_above_hull_meV_per_atom": 72, "magnetic_order": "none"}, "notes_on_the_results": {"notes": ["By Löwdin's projections, Sb's valence shell holds 1.51 s and 2.17 p electrons, of which the p orbital along the axis of Vzz holds 0.96 electrons, and the two across it 0.61 each on average. These counts move charge from anions to cations, so they compare only between sites with like neighbours, and to about 0.03 electron. In our tests such counts followed large changes of a gradient, but not always those of about 10%. In a few test crystals an s electron was worth about −19 mm/s of shift, and a p electron +1."]}, "run_times": {"this_property": ["r²SCAN single point with electric field gradients (20 atoms, 200 k-points): 6 s on 16 vCPUs (AMD EPYC).", "r²SCAN single point (20 atoms, 200 k-points): 19 s on 16 vCPUs (Intel Xeon).", "Together these used 6.7 vCPU-minutes."]}}